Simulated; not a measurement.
{"subject": "A step of wet etching: the Sn–O bond of Sn(OH)₃–OSn(OH)₂CH₃, attacked in water by OH⁻, with 3 further water molecules", "context": "The cluster is a free molecule that stands for one site of a tin-oxo resist, with no lattice to hold it. A metal starts with at most four neighbours here, fewer than it has in many solids, and so may react far more easily than its film. Its levels include its uptake of water, which is taken to be fast, so they aren't like for like with a nonmetal's. It can take up only the case's own few waters, which it shares with any second metal, so it may still have too few. The etchant is met in TMAH, KOH and ammonia baths. Clusters and etchants are crossed systematically, so this needn't be a workable etch, and one step's rate isn't a film's etch rate.", "cluster_smiles": "[CH3][Sn]([OH])([OH])[O:2][Sn:1]([OH])([OH])[OH]", "etchant_smiles": "[OH-:3]", "numbered_atoms": "1 is the centre, 2 leaves it, and 3 or an atom like it attacks. Protons on N, O, S and halogens are free to move, so the names are of the starting forms.", "total_charge": -1, "method": {"search": "A learned potential (OrbMol-v2), with a correction for the solvent that we fitted to DFT, searched at random for the complexes, intermediates and saddles, with protons passing directly or by way of the other molecules. It kept only paths on which the named etchant breaks the named bond, though a water may bind the centre too, and which leave the cluster's other bonds whole. So an attack by another of the molecules, on another bond or on a capping group may be faster. It also left out structures with a further bridge to a metal, which can be much lower. Most of that search ran on a quicker network that we taught to copy the potential, which then refined the lowest. A second search tried more of the waters on each metal, and other ways of sharing them and their protons, at the minima and saddles of the likelier paths, and a third did so again at those that then seemed to decide the barrier. DFT converged those that seemed clearly lower, and ωB97M-V chose among them. B3LYP-D4 binds each of a metal's ligands about 10 kJ/mol more weakly than ωB97M-V. That, and its liking for H₃O⁺, were then allowed for in choosing those forms, the paths and the side wells. All structures are closed shells, so no path by way of radicals, or of the solid's own electrons and holes, was searched.", "structures_and_vibrations": "B3LYP-D4 in PySCF, in a C-PCM continuum of water with SMD's radii (but at least 2 Å for metals), then converged the lowest candidates, followed each saddle downhill to both its ends by relaxations in short steps, and gave the vibrations, by differences of its forces. Its basis is def2-SVP on H to F, and def2-TZVP on heavier atoms without the main groups' f functions, with diffuse functions on N, chalcogens and halogens. Every structure, vibration and energy here is from DFT or beyond. ", "energies": "Final energies are single points by PySCF, in the def2-TZVPD basis with density fitting, in SMD's continuum of water at 25 °C, with SMD18's radii for Br and I and at least 2 Å for each metal. Elements past Kr have def2's scalar-relativistic core potentials, and there is no other relativity, no spin–orbit coupling and no counterpoise correction. The second continuum is C-PCM, with 1.2 times the van der Waals radii (1.32 Å for H, and at least 2.4 Å for metals) and no surface tensions. The values in a vacuum are on the same structures. There most ions with two or more negative charges don't bind their last electrons, which only the basis holds in. CCSD(T) is a composite estimate of its basis limit in a vacuum, with ωB97M-V's solvation energy added: Hartree–Fock in quadruple zeta, MP2's correlation extrapolated from triple and quadruple zeta (both by PySCF), and Psi4's DLPNO-CCSD(T) less its local MP2 in triple zeta, with its normal cut-offs, but for a tight one on pairs and looser ones on triples. The bases are jun-cc-pV(n+d)Z for H, B to F and Al to Cl, cc-pwCVnZ for the d block, and aug-cc-pwCVnZ less its highest diffuse shell for the heavier p block, with core potentials from Cu on. The d block's outer cores and the heavier p block's d shells are correlated, and other cores are frozen. On 14 small reactions of ours, the local approximation was 0.014 eV (0.6% of their mean size) from canonical CCSD(T) on average, and at most 0.04 eV (3%), and bound every complex a little too weakly.", "charges_and_bond_orders": "Charges, Wiberg's bond orders (both in intrinsic atomic orbitals) and frontier levels are ωB97M-V's in SMD. Atoms are numbered by their lines in that point's own structure, and angles are in degrees.", "free_energies": "A free energy adds to each method's energy the zero-point and thermal terms of a rigid rotor and harmonic oscillator, with Grimme's free-rotor entropy for soft modes, at 1 mol/L. Each state is the lowest arrangement that was found for it, with no symmetry number or entropy of conformers, so values are for one bond. Changes of conformer and of hydrogen bonds, the moves of protons away from an intermediate's centre or within the reactants' and products' complexes, and a metal's uptake of water are all taken to be fast.", "barriers_and_rates": "The barrier is the largest rise in free energy along the path, from the separate reactants, their complex, or any intermediate that is reached before that rise's top. B3LYP-D4, with estimated thermal terms, judges which minima off the path are so reached. But where such a minimum seemed deep enough to raise the barrier, and its way in lay within about 30 kJ/mol of that top, ωB97M-V at 25 °C settles it for all methods. Every method's barrier is along the path that is lowest by ωB97M-V, which needn't be its own lowest. Rates are Eyring's, with no tunnelling or recrossing. The continuum is that of pure water at 25 °C at every temperature, which is a rough stand-in for a hot or concentrated bath, and its own entropy is counted in the energy. Bringing molecules together costs a gas's entropy here, so a barrier from the separate reactants probably grows too fast with temperature, by roughly 15 kJ/mol in 100 K, and these rates give no reliable activation energy."}, "known_errors": "These calculations missed their check against measurements, in every method. On 31 measured rates of molecules in water, ωB97M-V's barriers are 13 kJ/mol (17%) off on average, which is over a hundredfold in rate. It orders 49 of 53 clearly different pairs of molecules' rates rightly, but its differences are about as far off as the measured ones are large. Against 19 etch rates of Si, Ge and their compounds, each taken as one site's barrier, it's 27 kJ/mol (30%) off, and orders only 16 of 21 clear pairs rightly, so it doesn't predict selectivities. Its 22 activation energies are 30 kJ/mol (51%) too low on average. No molecule tested an oxidation, fluoride's attack on Si, or any bond of Si or Ge but Si–O, and nothing tested HfO₂, ZrO₂, a low-k film or any III–V compound but AlN. For metals, ωB97M-V's barriers are 15 kJ/mol (29%) too low on average for eight exchanges on dissolved Al and Ga. Against nine etch rates of metals' oxides they are 44 (54%) too low, and order only 8 of 14 clear pairs rightly. Water's own path also runs in such a bath, so a barrier above water's doesn't mean that this etchant slows the step. In our own tests, three new searches in place of the one, with an earlier and less thorough way of following them up, moved 102 barriers by 4 kJ/mol (6%) on average, 13 of them by over 10, and by at most 26. Converging and vibrating the structures again in a triple-zeta basis on every atom moved 21 smaller cases' barriers by 1.2 kJ/mol (1.4%) on average, and by at most 4. The forces leave out the grid's response. Adding it, on a finer grid, moved 34 structures' free energies by 0.3 kJ/mol on average (0.4% of a typical barrier), and by at most 3.", "separate_reactants": {"about": "The zero of every level is the cluster alone at 1 mol/L, and the etchant together with its waters at 1 mol/L, each in the continuum. Its metal has taken up no more water there, so the other levels include any that it then binds.", "cluster": {"centre": "Sn6", "centre's_charge": 2.01, "centre's_neighbours": [{"atoms": "Sn6–O5", "group": "O(Sn), which leaves", "length_ang": 1.967, "bond_order": 0.71, "charge": -1.04, "hydrogen_bonds_accepted": 0}, {"atoms": "Sn6–O7", "group": "OH", "length_ang": 1.985, "bond_order": 0.7, "charge": -0.94, "hydrogen_bonds_accepted": 0, "angle_from_the_leaving_atom": 109}, {"atoms": "Sn6–O8", "group": "OH", "length_ang": 1.983, "bond_order": 0.7, "charge": -0.92, "hydrogen_bonds_accepted": 0, "angle_from_the_leaving_atom": 112}, {"atoms": "Sn6–O9", "group": "OH", "length_ang": 1.981, "bond_order": 0.7, "charge": -0.92, "hydrogen_bonds_accepted": 0, "angle_from_the_leaving_atom": 113}], "highest_filled_eV": -10.834, "lowest_empty_eV": -0.258}, "etchant_with_its_waters": {"molecules": "OH⁻ + 3 H₂O", "highest_filled_eV": -9.85}}, "mechanism": "hydrolysis, in which the metal's uptake of water isn't counted as a step of its own", "lowest_path_found": [{"point": "the reactants' complex", "molecules": "Sn₂CH₁₃O₉⁻ + H₂O", "free_energy_at_25_C_kJ_per_mol": {"ωB97M-V": -101.6, "PBE0-D3(BJ)": -80.0, "r²SCAN-D4": -105.5, "LC-ωPBE-D3(BJ)": -91.0, "ωB97M-V in C-PCM": -116.5}, "energy_without_thermal_terms_by_ωB97M-V_kJ_per_mol": -189.1, "centre": "Sn6", "centre's_charge": 1.93, "centre's_neighbours": [{"atoms": "Sn6–O5", "group": "OH(Sn), which leaves", "length_ang": 2.13, "bond_order": 0.42, "charge": -0.88, "hydrogen_bonds_accepted": 0}, {"atoms": "Sn6–O7", "group": "OH", "length_ang": 2.053, "bond_order": 0.56, "charge": -0.99, "hydrogen_bonds_accepted": 0, "angle_from_the_leaving_atom": 91}, {"atoms": "Sn6–O8", "group": "OH", "length_ang": 2.045, "bond_order": 0.57, "charge": -0.98, "hydrogen_bonds_accepted": 0, "angle_from_the_leaving_atom": 90}, {"atoms": "Sn6–O9", "group": "OH", "length_ang": 2.084, "bond_order": 0.49, "charge": -0.89, "hydrogen_bonds_accepted": 2, "angle_from_the_leaving_atom": 88}, {"atoms": "Sn6–O10", "group": "OH₂", "length_ang": 2.233, "bond_order": 0.32, "charge": -0.75, "hydrogen_bonds_accepted": 0, "angle_from_the_leaving_atom": 83}, {"atoms": "Sn6–O13", "group": "OH", "length_ang": 2.048, "bond_order": 0.57, "charge": -0.98, "hydrogen_bonds_accepted": 0, "angle_from_the_leaving_atom": 170}]}, {"point": "saddle 1", "what": "Between the two ends of its descents, Sn6–O5 breaks.", "unstable_mode_per_cm": "72i", "that_mode_mostly_changes": ["O5–Sn6"], "free_energy_at_25_C_kJ_per_mol": {"ωB97M-V": -66.0, "PBE0-D3(BJ)": -47.1, "r²SCAN-D4": -70.5, "LC-ωPBE-D3(BJ)": -54.9, "ωB97M-V in C-PCM": -77.4}, "energy_without_thermal_terms_by_ωB97M-V_kJ_per_mol": -156.6, "centre": "Sn6", "centre's_charge": 1.93, "centre's_neighbours": [{"atoms": "Sn6–O5", "group": "OH(Sn), which leaves", "length_ang": 3.09, "bond_order": 0.05, "charge": -0.93, "hydrogen_bonds_accepted": 0}, {"atoms": "Sn6–O7", "group": "OH", "length_ang": 2.039, "bond_order": 0.57, "charge": -0.95, "hydrogen_bonds_accepted": 1, "angle_from_the_leaving_atom": 63}, {"atoms": "Sn6–O8", "group": "OH", "length_ang": 2.028, "bond_order": 0.6, "charge": -0.93, "hydrogen_bonds_accepted": 1, "angle_from_the_leaving_atom": 78}, {"atoms": "Sn6–O9", "group": "OH", "length_ang": 2.021, "bond_order": 0.62, "charge": -0.96, "hydrogen_bonds_accepted": 0, "angle_from_the_leaving_atom": 174}, {"atoms": "Sn6–O10", "group": "OH", "length_ang": 2.087, "bond_order": 0.5, "charge": -0.9, "hydrogen_bonds_accepted": 1, "angle_from_the_leaving_atom": 89}, {"atoms": "Sn6–O13", "group": "OH", "length_ang": 2.046, "bond_order": 0.58, "charge": -0.97, "hydrogen_bonds_accepted": 0, "angle_from_the_leaving_atom": 82}]}, {"point": "the products' complex", "molecules": "SnH₇O₆⁻ + SnCH₈O₄", "free_energy_at_25_C_kJ_per_mol": {"ωB97M-V": -83.4, "PBE0-D3(BJ)": -61.8, "r²SCAN-D4": -87.6, "LC-ωPBE-D3(BJ)": -72.8, "ωB97M-V in C-PCM": -94.1}, "energy_without_thermal_terms_by_ωB97M-V_kJ_per_mol": -164.2, "centre": "Sn6", "centre's_charge": 1.93, "centre's_neighbours": [{"atoms": "Sn6–O5", "group": "OH(Sn), which leaves", "length_ang": 4.217, "bond_order": 0, "charge": -0.89, "hydrogen_bonds_accepted": 1}, {"atoms": "Sn6–O7", "group": "OH", "length_ang": 2.068, "bond_order": 0.52, "charge": -0.93, "hydrogen_bonds_accepted": 1}, {"atoms": "Sn6–O8", "group": "OH₂", "length_ang": 2.28, "bond_order": 0.28, "charge": -0.74, "hydrogen_bonds_accepted": 0}, {"atoms": "Sn6–O9", "group": "OH", "length_ang": 2.077, "bond_order": 0.49, "charge": -0.91, "hydrogen_bonds_accepted": 1}, {"atoms": "Sn6–O10", "group": "OH", "length_ang": 2.058, "bond_order": 0.55, "charge": -0.99, "hydrogen_bonds_accepted": 0}, {"atoms": "Sn6–O11", "group": "OH", "length_ang": 2.059, "bond_order": 0.55, "charge": -0.99, "hydrogen_bonds_accepted": 0}, {"atoms": "Sn6–O13", "group": "OH", "length_ang": 2.056, "bond_order": 0.56, "charge": -0.99, "hydrogen_bonds_accepted": 0}]}], "barrier": {"at_25_C_kJ_per_mol": {"ωB97M-V": 35.6, "PBE0-D3(BJ)": 32.9, "r²SCAN-D4": 35.0, "LC-ωPBE-D3(BJ)": 36.1, "ωB97M-V in C-PCM": 39.2}, "range_over_the_methods_kJ_per_mol": 6.3, "that_range_as_percent_of_ωB97M-V's_barrier": 18, "by_ωB97M-V_it_runs": "from the reactants' complex to saddle 1", "its_parts_by_ωB97M-V_kJ_per_mol": {"energy_in_a_vacuum": 83.9, "the_continuum": -51.3, "zero_point_energy": 0.3, "thermal_enthalpy": -2.9, "minus_T_times_entropy": 5.6}, "the_same_rise_by_the_structures'_B3LYP-D4_kJ_per_mol": 36.0}, "rates": [{"celsius": 25, "barrier_by_ωB97M-V_kJ_per_mol": 35.6, "log10_of_the_rate_per_second_with_1_mol_per_L_of_etchant": {"ωB97M-V": 6.6, "PBE0-D3(BJ)": 7.0, "r²SCAN-D4": 6.7, "LC-ωPBE-D3(BJ)": 6.5, "ωB97M-V in C-PCM": 5.9}}, {"celsius": 80, "barrier_by_ωB97M-V_kJ_per_mol": 36.8, "log10_of_the_rate_per_second_with_1_mol_per_L_of_etchant": {"ωB97M-V": 7.4, "PBE0-D3(BJ)": 7.8, "r²SCAN-D4": 7.5, "LC-ωPBE-D3(BJ)": 7.4, "ωB97M-V in C-PCM": 6.9}}], "net_reaction": {"about": "That bond's reaction with the neutral reagent, between separate molecules in the continuum with no explicit water, each at 1 mol/L but for water, which is pure. Against eight measured equilibria, ωB97M-V's net reactions are 28 kJ/mol (109%) too favourable for the four in which HF replaces a borate's OH, and 6 (47%) off on average for the rest.", "smiles": "O + [CH3][Sn]([OH])([OH])[O][Sn]([OH])([OH])[OH] >> [CH3][Sn]([OH])([OH])[OH] + [OH][Sn]([OH])([OH])[OH]", "free_energy_at_25_C_kJ_per_mol": {"ωB97M-V": -7.1, "PBE0-D3(BJ)": -5.4, "r²SCAN-D4": -4.8, "LC-ωPBE-D3(BJ)": -6.7, "CCSD(T)": -2.0, "ωB97M-V in C-PCM": -2.3}, "energy_without_thermal_terms_by_ωB97M-V_kJ_per_mol": 26.0}, "starts_in_the_search": 11206, "series": ["Sn(OH)–OSn(OH)₂CH₃, with OH or CH₃ on the centre, in which what changes is the number of CH₃ groups on the centre", "Sn(OH)₃–OSn(OH)₂CH₃ with each etchant"], "structures_ang": {"the separate cluster": ["C 1.131 -0.032 -2.903", "Sn -0.026 0.594 -1.240", "O 0.807 1.828 0.129", "O -1.703 1.560 -1.751", "O -0.680 -0.876 -0.050", "Sn -0.523 -1.006 1.907", "O 0.363 0.633 2.590", "O 0.402 -2.670 2.458", "O -2.261 -1.334 2.800", "H 0.543 -0.776 -3.456", "H 2.060 -0.470 -2.515", "H 1.336 0.851 -3.522", "H 1.737 2.027 -0.071", "H -2.238 1.785 -0.972", "H 0.610 1.175 1.798", "H 1.297 -2.720 2.083", "H -2.856 -0.569 2.715"], "the reactants' complex": ["C 1.464 3.242 1.054", "Sn 0.367 2.042 -0.324", "O 1.307 0.870 -1.720", "O -1.577 1.546 -0.206", "O 0.818 0.211 0.904", "Sn 0.156 -1.812 0.838", "O -0.137 -1.804 2.870", "O 2.104 -2.437 0.843", "O -1.782 -1.108 0.538", "O 0.350 -1.509 -1.366", "O -2.297 -1.521 -2.043", "O -0.034 3.532 -1.711", "O -0.366 -3.752 0.441", "H 2.535 3.044 0.902", "H 1.175 2.969 2.078", "H 1.239 4.298 0.856", "H 0.934 0.457 1.836", "H -1.681 0.624 0.134", "H 0.532 -2.353 3.307", "H 2.687 -1.676 0.991", "H -2.361 -1.347 1.278", "H -0.545 -1.527 -1.794", "H -2.572 -0.684 -2.447", "H -2.314 -1.353 -1.062", "H 1.215 1.255 -2.606", "H -0.634 3.223 -2.407", "H 0.746 -0.602 -1.591", "H -1.331 -3.828 0.405"], "saddle 1": ["C -1.355 1.177 3.388", "Sn -0.530 1.008 1.433", "O 0.511 2.755 1.086", "O -1.637 1.291 -0.246", "O 1.173 0.058 0.962", "Sn 0.813 -1.459 -1.706", "O 1.437 -2.561 -0.107", "O 0.177 0.403 -2.194", "O 0.685 -2.622 -3.354", "O -1.107 -2.005 -1.096", "O -1.547 -1.131 1.300", "O 1.712 2.568 -1.400", "O 2.770 -0.910 -1.937", "H -1.027 2.128 3.825", "H -0.995 0.328 3.985", "H -2.449 1.144 3.297", "H 0.724 -3.156 0.173", "H -2.415 0.711 -0.260", "H 1.146 -0.915 1.031", "H -1.781 -1.617 -1.674", "H 1.515 -2.583 -3.856", "H -1.393 -1.525 0.373", "H 1.312 2.695 -0.506", "H -1.176 -1.767 1.932", "H 1.237 1.775 -1.745", "H -0.560 0.682 -1.601", "H -0.057 3.535 1.181", "H 2.816 -0.005 -2.283"], "the products' complex": ["C -1.000 1.641 3.776", "Sn 0.167 0.561 2.362", "O 1.458 1.368 1.068", "O -1.533 1.035 0.822", "O -0.317 -1.298 1.660", "Sn 0.093 -0.564 -2.472", "O 0.879 1.122 -1.568", "O 0.854 -1.693 -0.643", "O -1.636 -0.322 -1.346", "O -0.559 0.578 -4.055", "O 1.932 -1.091 -3.234", "O 1.624 -0.142 3.642", "O -0.689 -2.350 -3.123", "H -1.236 2.627 3.354", "H -0.423 1.742 4.704", "H -1.925 1.077 3.955", "H 0.384 -1.532 0.240", "H -1.556 0.484 -0.042", "H 0.402 1.911 -1.868", "H 1.798 -1.536 -0.480", "H -2.118 -1.156 -1.241", "H -1.059 0.027 -4.676", "H 2.509 -0.313 -3.251", "H 0.041 -1.976 2.255", "H -1.541 1.966 0.548", "H 2.317 -0.624 3.165", "H 1.172 1.269 0.120", "H -0.040 -2.812 -3.676"]}, "run_times": ["search by a learned potential (OrbMol-v2) plus a model of solvation (28 atoms): 811 s on 32 vCPUs (AMD EPYC).", "convergence of saddles, with the descents to their ends, by B3LYP-D4 in C-PCM water, in PySCF, 2 runs (28 atoms): 584 to 633 s each on 16 vCPUs (AMD EPYC, Intel Xeon).", "relaxation of the lowest candidates by B3LYP-D4 in C-PCM water, in PySCF, 4 runs (28 atoms): 280 to 685 s each on 16 vCPUs (AMD EPYC, Intel Xeon).", "search by a learned potential (OrbMol-v2) plus a model of solvation, 6 runs (11 to 28 atoms): 76 to 683 s each on 16 vCPUs (AMD EPYC, Intel Xeon).", "vibrations by B3LYP-D4 in C-PCM water, in PySCF, 4 runs (28 atoms): 735 to 1,534 s each on 32 vCPUs (AMD EPYC, Intel Xeon).", "def2-TZVPD single points in PySCF, in four functionals in SMD water, and in ωB97M-V also in C-PCM and a vacuum, 6 runs (28 atoms): 713 to 1,711 s each on 8 vCPUs (AMD EPYC, Intel Xeon).", "relaxation of the lowest candidates by B3LYP-D4 in C-PCM water, in PySCF (17 atoms): 384 s on 8 vCPUs (AMD EPYC).", "vibrations by B3LYP-D4 in C-PCM water, in PySCF (17 atoms): 332 s on 16 vCPUs (AMD EPYC).", "relaxation of the lowest candidates by B3LYP-D4 in C-PCM water, in PySCF, 4 runs (3 to 11 atoms): 17 to 129 s each on 4 vCPUs (AMD EPYC).", "vibrations by B3LYP-D4 in C-PCM water, in PySCF, 4 runs (3 to 11 atoms): 7 to 174 s each on 4 vCPUs (AMD EPYC, Intel Xeon).", "search by a learned potential (OrbMol-v2) plus a model of solvation, 2 runs (3 to 9 atoms): 10 to 143 s each on 4 vCPUs (AMD EPYC).", "def2-TZVPD single points in PySCF, in four functionals in SMD water, and in ωB97M-V also in C-PCM and a vacuum, 5 runs (3 to 17 atoms): 18 to 413 s each on 4 vCPUs (AMD EPYC, Intel Xeon)."]}